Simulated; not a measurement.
{"formula": "Mg3Zn2Al", "space_group": "Fd-3m", "property": "orbital make-up of the electronic states", "method": {"name": "r²SCAN, with Löwdin's projections of the states", "program": "our DFT code", "known_error": "In our tests on 61 crystals, our DFT code and VASP agreed within 0.05 eV on a centre and 1 point on a share nine times in ten, but another choice of orbitals often changes a share by 10 to 60% of itself, and typically moves a centre by 0.1 eV, or by 0.3 for an early metal's d and 0.7 for a metal's p."}, "notes": ["Our DFT code projects the states on free atoms' orbitals, made orthogonal by Löwdin's method, and our own script averages over energy, so counts and shares are approximate.", "A shell's centre is the mean energy of the middle 80% of its filled states, over all its element's atoms, and its marks are the means around their 10% and 90% points. Its count includes its share of the bonds, so a formally empty shell has one too.", "In our tests against measurement (in arXiv:1505.05245 and arXiv:2007.11150), r²SCAN put the d states of Zn and Cd 1.6 to 3.2 eV too high.", "Energies are from the Fermi level, and states are counted down to −17 eV. A shell may have gaps between its marks, so its centre is a mean and needn't be a level. Weight in a distant band can pull a mark far out, and the centre too.", "Densities of states are of both spins, and are converged to about 5%, except beside narrow peaks and in dips. Those at the Fermi level are averaged over about 0.1 eV, so beside a steep edge they take in its tail."], "caution": "Some of these results are doubtful; see the notes after them.", "values": {"filled_shells": {"Zn 3d": {"electrons_per_atom": 10.0, "centre_eV": -7.95, "lower_mark_eV": -8.3, "upper_mark_eV": -7.7}, "Al 3p": {"electrons_per_atom": 3.7, "centre_eV": -3.51, "lower_mark_eV": -7.5, "upper_mark_eV": -0.9}}, "states_at_the_fermi_level_per_eV_per_atom": 0.28, "mean_states_per_eV_per_atom_in_ranges_from_the_fermi_level": {"−1.5 to 0 eV": 0.28, "−0.3 to 0 eV": 0.34, "0 to 0.3 eV": 0.31, "0 to 1.5 eV": 0.35}, "shares_at_the_fermi_level_percent": {"Al 3p": 18, "Zn 3d": 1, "the rest": 81}, "states_at_the_fermi_level_per_eV_per_atom_of_its_element": {"Zn 3d": 0.008, "Al 3p": 0.29}}, "structure": {"origin_choice": 2, "cell": {"a": 12.042}, "sites": [["Mg", "48f", 0.432, 0.125, 0.125], ["Zn", "32e", 0.2098, 0.2098, 0.2098], ["Al", "16c", 0, 0, 0]], "relaxed_in": "r²SCAN", "starting_structure": "a guess, made by putting other elements into another crystal's structure, and relaxing or resizing it with learned potentials"}, "ground_state": {"method": "r²SCAN", "program": "our DFT code", "energy_above_hull_meV_per_atom": 0, "magnetic_order": "none"}, "notes_on_the_results": {"notes": ["Within 1.5 eV of the Fermi level the density of states, per eV and atom and averaged over about 0.1 eV, is highest (0.48) at +1.20 eV. Within 1.5 eV of the Fermi level it is lowest (0.23) at −1.25 eV.", "The rest of the states lies in shells that aren't named, such as most elements' outer s, or in no orbital, as between the atoms. At the Fermi level it is so large that the named shells are a poor description. Most metals' empty p shells aren't projected on, so their neighbours' counts and shares take in part of that weight."]}, "run_times": {"this_property": ["Our DFT code, r²SCAN single point with density of states (24 atoms, 5×5×5 k-mesh, 10×10×10 k-mesh for the density of states): 19 s on 16 vCPUs (AMD EPYC)."]}}